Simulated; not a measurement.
{"formula": "Gd6NpO12", "space_group": "R-3", "property": "Mössbauer parameters", "of": {"nucleus": "155Gd"}, "method": {"name": "r²SCAN", "program": "dft", "known_error": "In our tests its isomer shifts missed 17 measured ones by 0.02 mm/s on average, of a range of 0.7."}, "notes": ["The parameters are for atoms at rest. Velocities are for the γ ray of 86.5 keV. They are calculated without the U, on the structure and in the magnetic order that r²SCAN+U gave. The coupling is eQVzz, for the ground level's tabulated quadrupole moment Q of +1270 mb (Stone, IAEA, INDC(NDS)-0833, 2021).", "The isomer shift is against a source in SmPd₃, from the density at the nucleus by a straight line that is fitted to the measured shifts of 17 sites. Thirteen of those sites are in closely related silicides, and none is in an oxide. In our tests on three metals, Vzz was 0.4 to 1.6 times the measured one.", "Spin–orbit coupling is left out, which can move the gradients at and beside Gd and Np. In our tests it moved some heavy elements' by next to nothing, and Bi's in Bi₂Se₃ by over half.", "The gradients are those of the magnetic state, whose order, uneven filling of the orbitals or slight distortion can give a site a gradient or an asymmetry that the structure's symmetry forbids.", "The remaining notes are on the crystal's structure and ground state.", "The ground state's moments on neptunium are the spins alone, without the orbital moments that spin–orbit coupling brings. The real moments on neptunium, and their order, may be quite different, or they may vanish.", "With spin–orbit coupling a gap in r²SCAN+U is usually too narrow, so it needn't be nearer the real one than the gap without.", "r²SCAN+U can choose the wrong magnetic order, or give one to a crystal that really has none."], "caution": "The crystal's structure or ground state is in some doubt; see the notes after the results.", "values": {"sites": {"Gd": {"isomer_shift_mm_per_s": 0.53, "quadrupole_coupling_mm_per_s": -9.46, "Vzz_1e21_V_per_m2": -21.5, "asymmetry": 0.38, "Vzz_axis": "towards a neighbouring O"}}}, "structure": {"cell": {"a": 10.045, "c": 9.532}, "sites": [["Gd", "18f", 0.0406, 0.2529, 0.6428], ["Np", "3a", 0, 0, 0], ["O", "18f", 0.0325, 0.2224, 0.3997], ["O", "18f", 0.0389, 0.1937, 0.8885]], "relaxed_in": "r²SCAN+U (U = 1 eV on Np)", "starting_structure": "a guess, made by putting other elements into another crystal's structure, and relaxing or resizing it with learned potentials"}, "ground_state": {"method": "r²SCAN+U", "program": "dft", "energy_above_hull_meV_per_atom": 0, "magnetic_order": "ferrimagnetic", "kind_of_order_is_decided_in_this_method": false}, "notes_on_the_results": {"notes": ["No hyperfine field is given, since in our tests at Eu and Gd its contact part was 3 to 8 times the whole measured field.", "The remaining notes are on the crystal's structure and ground state.", "The magnetic order is undecided, since the lowest states are too close to rank with confidence.", "The electrons with a U may settle in several states, and this is the lowest that a search found in this cell."]}, "run_times": {"this_property": ["r²SCAN single point (19 atoms, 54 k-points, spin-polarised): 49 s on 4 vCPUs (AMD EPYC).", "r²SCAN single point (19 atoms, 160 k-points, spin-polarised): 47 s on 16 vCPUs (AMD EPYC).", "r²SCAN single point with electric field gradients (19 atoms, 160 k-points, spin-polarised): 71 s on 16 vCPUs (Intel Xeon).", "Together these used 35 vCPU-minutes."]}}